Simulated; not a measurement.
{"formula": "CsPbI3", "space_group": "Pm-3m", "property": "band gap", "method": {"name": "HSE06, without phonons or spin–orbit coupling, but for the values that name the coupling", "program": "dft", "known_error": "In our tests on 56 compounds of Tl, Pb or Bi, HSE06 without spin–orbit coupling missed the measured gap by 0.5 eV on average, and was usually too wide."}, "notes": ["The change that spin–orbit coupling makes to the gap is from HSE06 made self-consistent with it.", "If this is a halide perovskite, its gap with the coupling is far too narrow: in our tests by 0.5 eV with germanium, and in static cubic cells by 1.1 to 2.1 with tin and 1.5 with lead.", "The remaining notes are on the crystal's structure and ground state.", "A real form can lie above another if it is made at high pressure or temperature. DFT can also misrank two forms, as r²SCAN puts rutile above anatase, and hcp Co above bcc.", "The ground state's two gaps alone don't show whether spin–orbit coupling has inverted the bands."], "structure": {"cell": {"a": 6.269}, "sites": [["Cs", "1a", 0, 0, 0], ["Pb", "1b", 0.5, 0.5, 0.5], ["I", "3c", 0, 0.5, 0.5]], "relaxed_in": "r²SCAN+rVV10", "starting_structure": "a calculated one from the Materials Project"}, "values": {"band_gap_eV": 1.76, "gap_type": "direct", "valence_top_at": "R", "conduction_bottom_at": "R", "least_direct_gap_eV": 1.76, "band_gap_with_spin_orbit_eV": 0.4, "least_direct_gap_with_spin_orbit_eV": 0.4}, "ground_state": {"method": "r²SCAN+rVV10", "program": "dft", "energy_above_hull_meV_per_atom": 59, "band_gap_eV": 1.58, "band_gap_with_spin_orbit_eV": 0.27, "magnetic_order": "none"}, "notes_on_the_results": {"notes": ["The remaining notes are on the crystal's structure and ground state.", "The crystal lies 59 meV per atom above another structure of this formula, a measured one (COD 4127358) in space group Pnma."]}, "run_times": {"this_property": ["HSE06 single point with band energies (5 atoms, 54 k-points, bands at 1 k-point): 10 s on 16 vCPUs (AMD EPYC).", "HSE06+SOC single point (5 atoms, 54 k-points): 43 s on 16 vCPUs (AMD EPYC).", "HSE06+SOC single point with band energies (5 atoms, 54 k-points, bands at 2 k-points): 77 s on 16 vCPUs (AMD EPYC).", "Together these used 35 vCPU-minutes."]}}